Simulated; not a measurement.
{"formula": "C7H10N2O2", "space_group": "P-1", "property": "spin–orbit splittings at the band edges", "method": {"name": "r²SCAN with spin–orbit coupling", "program": "dft", "known_error": "In our tests on 11 semiconductors with no atom heavier than tellurium, r²SCAN's split-off energies were typically 5% under the measured ones (in Carrier and Wei, arXiv:cond-mat/0403409), while its gaps are usually too narrow, and its spin splittings have had only one test against measurement (Sakano et al., arXiv:1205.3005)."}, "notes": ["The bands, and so the gap, were made self-consistent with spin–orbit coupling, with no atom moved.", "The crystal has an inversion, which with time reversal keeps every level twofold, so no band's spins are split.", "Coordinates of k are in the reciprocal axes of the conventional cell.", "The remaining notes are on the crystal's structure and ground state.", "In a crystal of molecules, the gap in r²SCAN+rVV10 was typically 35 to 45% narrower than by G₀W₀ in our tests."], "values": {"r²SCAN_gap_without_the_coupling_eV": 3.63, "r²SCAN_gap_with_the_coupling_eV": 3.63, "valence_top_at": "zone-boundary point k = (0.5, −0.5, 0.5)", "conduction_bottom_at": "near k = (0, 0.13, 0.46)", "valence_spin_splitting_meV": 0, "valence_spin_splitting_coefficient_α_eV_Å": 0, "conduction_spin_splitting_meV": 0, "conduction_spin_splitting_coefficient_α_eV_Å": 0}, "structure": {"cell": {"a": 6.9, "b": 7.312, "c": 8.158, "alpha": 97.93, "beta": 93.96, "gamma": 113.92}, "sites": [["C", "2i", 0.0108, 0.1926, 0.3078], ["C", "2i", 0.0737, 0.368, 0.802], ["C", "2i", 0.1102, 0.7461, 0.1305], ["C", "2i", 0.1133, 0.7962, 0.9716], ["C", "2i", 0.2663, 0.2856, 0.1027], ["C", "2i", 0.3177, 0.794, 0.2247], ["C", "2i", 0.4938, 0.7519, 0.4653], ["H", "2i", 0.0704, 0.0829, 0.3407], ["H", "2i", 0.0959, 0.3373, 0.3941], ["H", "2i", 0.1595, 0.8644, 0.6837], ["H", "2i", 0.2703, 0.8589, 0.9316], ["H", "2i", 0.2707, 0.2351, 0.9719], ["H", "2i", 0.3562, 0.4506, 0.1345], ["H", "2i", 0.3444, 0.2164, 0.178], ["H", "2i", 0.3981, 0.0868, 0.5061], ["H", "2i", 0.428, 0.3307, 0.6043], ["H", "2i", 0.4456, 0.6925, 0.5779], ["O", "2i", 0.2969, 0.7216, 0.3688], ["O", "2i", 0.4914, 0.887, 0.1812], ["N", "2i", 0.0463, 0.2216, 0.1371], ["N", "2i", 0.2203, 0.4677, 0.7432]], "relaxed_in": "r²SCAN+rVV10", "starting_structure": "a measured one from the Crystallography Open Database"}, "ground_state": {"method": "r²SCAN+rVV10", "program": "dft", "energy_above_hull_meV_per_atom": 230, "magnetic_order": "none"}, "notes_on_the_results": {"notes": ["Without the coupling, neither edge is a threefold level that lies clear of the other bands, so no split-off energy is given.", "The remaining notes are on the crystal's structure and ground state.", "Its volume ends 9% smaller and its cell's b ends 6% shorter than in the measured structure from which it began. The calculation leaves out thermal and zero-point expansion."]}, "run_times": {"this_property": ["r²SCAN single point, 2 runs (42 atoms): 6 s (36 k-points) and 18 s (120 k-points) on 16 vCPUs (Intel Xeon).", "r²SCAN single point with band energies, 3 runs (42 atoms, 36 k-points): from 10 s (bands at 30 k-points) to 16 s (bands at 60 k-points) on 16 vCPUs (Intel Xeon), summing to 41 s.", "r²SCAN+SOC single point with band energies (42 atoms, 36 k-points, with a search for the band edges over many further k-points): 38 s on 16 vCPUs (Intel Xeon).", "Together these used 27 vCPU-minutes."]}}